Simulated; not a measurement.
{"formula": "SrZn6Ga2", "space_group": "P4/mmm", "property": "plasma frequency and Fermi velocity", "method": {"name": "r²SCAN", "program": "The DFT code and BoltzTraP2 26.3.1", "known_error": "In our tests on 28 metals, its plasma frequencies missed the measured ones by 13% in the median and were mostly too high, most of all in the magnets Fe and FeSn, at 1.7 and 2.6 times the measured."}, "notes": ["BoltzTraP2 interpolated the bands from 324 irreducible k-points. The sums over the Fermi surface are at 300 K, without spin–orbit coupling. The plasma frequency is Drude's, unscreened. All electrons are taken to have one mean free path λ, which isn't calculated. Correlations that make electrons heavier are left out."], "structure": {"cell": {"a": 4.224, "c": 8.78}, "sites": [["Sr", "1a", 0, 0, 0], ["Zn", "1b", 0, 0, 0.5], ["Zn", "1d", 0.5, 0.5, 0.5], ["Zn", "4i", 0, 0.5, 0.3091], ["Ga", "2h", 0.5, 0.5, 0.1486]], "relaxed_in": "r²SCAN", "starting_structure": "a calculated one from the Alexandria database"}, "values": {"plasma_frequency_eV": 6.4, "rms_fermi_velocity_1e5_m_per_s": 10.5, "resistivity_times_mean_free_path_1e-16_ohm_m2": 13.2, "lowest_plasma_frequency_eV": 6.24, "highest_plasma_frequency_eV": 6.72, "resistivity_times_mean_free_path_along_best_axis_1e-16_ohm_m2": 12.5, "resistivity_times_mean_free_path_along_worst_axis_1e-16_ohm_m2": 13.6}, "ground_state": {"method": "r²SCAN", "program": "dft", "energy_above_hull_meV_per_atom": 94, "magnetic_order": "none"}, "notes_on_the_results": {"notes": ["The plasma frequency is 6.24 eV in the ab plane and 6.72 along c, with a root mean square of 6.40. On their own k-mesh, these sums have 0.25 states per eV and atom at the Fermi level.", "The resistivity times λ is 13.6 × 10⁻¹⁶ Ω m² in the ab plane and 12.5 along c, with a harmonic mean of 13.2."]}, "run_times": {"this_property": ["r²SCAN single point with band energies (9 atoms, 294 k-points, bands at 60 k-points): 31 s on 4 vCPUs (Intel Xeon).", "r²SCAN single point with band energies, 4 runs (9 atoms, 294 k-points): from 7 s (bands at 135 k-points) to 10 s (bands at 320 k-points) on 16 vCPUs (AMD EPYC), summing to 36 s.", "BoltzTraP2, band interpolation and Boltzmann transport, 3 runs (9 atoms, 6 bands): from 14 s (60 irreducible k-points) to 16 s (324 irreducible k-points) on 4 vCPUs (AMD EPYC), summing to 45 s.", "Together these used 15 vCPU-minutes."]}}